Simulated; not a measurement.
{"formula": "Bi2Ge2Se5", "space_group": "P-3m1", "property": "Seebeck coefficient against doping and temperature", "of": {"carriers": "electrons"}, "method": {"name": "Boltzmann equation at a constant relaxation time, on HSE06's bands with spin–orbit coupling, as our own script fitted them to its levels and r²SCAN's", "program": "The DFT code and BoltzTraP2 26.3.1", "known_error": "In our tests on 16 doped crystals with gaps under 1 eV in r²SCAN, it missed 66 measured coefficients by 20 μV/K in the median, and nine in ten by under 70. Our checks add no k-points between the lines that a note describes, so a value can occasionally be off by several times what they show, above all where many bands cross near an edge, as in a supercell."}, "notes": ["Each mass is that of one parabolic band with as many electrons and the same conductivity or Seebeck coefficient. Those are of the electrons alone, and count the undoped crystal's own among them.", "The values without an axis are for grains of all orientations side by side.", "While one sign of carrier conducts, the coefficient depends on how the relaxation time changes with energy, and not on its length. The second set of values has scattering in proportion to the density of states, which in doped crystals missed measurements by more, nearly always falling short, and sometimes had the wrong sign.", "Doping only moves the Fermi level in the static crystal's bands, which is crude at 10²¹ per cm³. Phonon drag and polarons are left out, and whether the crystal can be so doped or so heated isn't calculated.", "The remaining notes are on the crystal's structure and ground state.", "The ground state's two gaps alone don't show whether spin–orbit coupling has inverted the bands.", "Without spin–orbit coupling, the gap in r²SCAN+rVV10 of a compound of Pb, Bi or Po can be far wider than the real one, as it is in PbTe and Bi₂Te₃.", "With spin–orbit coupling a gap in r²SCAN+rVV10 is usually too narrow, unless the bands are inverted, so it needn't be nearer the real one than the gap without."], "caution": "Some of these results are doubtful; see the notes after them.", "structure": {"cell": {"a": 4.061, "c": 16.313}, "sites": [["Bi", "2c", 0, 0, 0.3151], ["Ge", "2d", "1/3", "2/3", 0.0974], ["Se", "1a", 0, 0, 0], ["Se", "2d", "1/3", "2/3", 0.4128], ["Se", "2d", "1/3", "2/3", 0.8072]], "relaxed_in": "r²SCAN+rVV10", "starting_structure": "a calculated one, made by putting other elements into a structure from the Materials Project or the Crystallography Open Database and relaxing it with the learned potential PET-OMat"}, "values": {"net_doping_per_cm3": [1e+18, 1e+19, 1e+20, 1e+21], "seebeck_coefficient_microvolt_per_K": {"300 K": [-303, -141, -64, null], "600 K": [-239, -249, -117, null], "900 K": [44, -171, -168, null]}, "seebeck_coefficient_with_scattering_by_density_of_states_microvolt_per_K": {"300 K": [-228, -57, -35, null], "600 K": [-286, -150, -59, null], "900 K": [-184, -186, -87, null]}, "seebeck_coefficient_by_axis_microvolt_per_K": {"a": {"300 K": [-306, -145, -68, null], "600 K": [-286, -257, -120, null], "900 K": [-26, -207, -167, null]}, "c": {"300 K": [-286, -111, 44, null], "600 K": [76, -171, -36, null], "900 K": [371, 146, -190, null]}}, "conductivity_over_relaxation_time_1e18_per_ohm_m_s": {"300 K": [0.11, 0.94, 4.8, null], "600 K": [0.11, 0.68, 4.8, null], "900 K": [0.59, 0.79, 4.7, null]}, "conductivity_over_relaxation_time_by_axis_1e18_per_ohm_m_s": {"a": {"300 K": [0.15, 1.2, 7.0, null], "600 K": [0.14, 0.93, 6.9, null], "900 K": [0.72, 1.1, 6.7, null]}, "c": {"300 K": [0.043, 0.33, 0.54, null], "600 K": [0.04, 0.17, 0.52, null], "900 K": [0.31, 0.24, 0.62, null]}}, "undoped_seebeck_coefficient_microvolt_per_K": {"300 K": 13, "600 K": 92, "900 K": 80}, "undoped_seebeck_coefficient_with_scattering_by_density_of_states_microvolt_per_K": {"300 K": -333, "600 K": -236, "900 K": -178}, "undoped_seebeck_coefficient_by_axis_microvolt_per_K": {"a": {"300 K": -80, "600 K": 3, "900 K": 8}, "c": {"300 K": 392, "600 K": 432, "900 K": 389}}, "undoped_conductivity_over_relaxation_time_1e18_per_ohm_m_s": {"300 K": 0.00043, "600 K": 0.077, "900 K": 0.58}, "undoped_conductivity_over_relaxation_time_by_axis_1e18_per_ohm_m_s": {"a": {"300 K": 0.00052, "600 K": 0.091, "900 K": 0.71}, "c": {"300 K": 0.00025, "600 K": 0.048, "900 K": 0.33}}, "undoped_carriers_of_each_sign_per_cm3": {"300 K": 1900000000000000.0, "600 K": 5.3e+17, "900 K": 5.3e+18}, "fermi_level_above_the_conduction_band_bottom_eV": {"300 K": [-0.02, 0.05, 0.18, null], "600 K": [-0.12, 0.0, 0.17, null], "900 K": [-0.12, -0.06, 0.14, null]}, "conductivity_mass_in_electron_masses": {"300 K": [0.25, 0.3, 0.58, null], "600 K": [0.39, 0.42, 0.59, null], "900 K": [0.5, 0.51, 0.61, null]}, "seebeck_mass_in_electron_masses": {"300 K": [0.23, 0.26, 0.47, null], "600 K": [0.32, 0.35, 0.47, null], "900 K": [0.42, 0.43, 0.53, null]}, "highest_power_factor_over_relaxation_time_1e10_W_per_m_K2_s": {"300 K": 4.3, "600 K": 19, "900 K": 37}, "doping_at_that_power_factor_per_cm3": {"300 K": 6e+20, "600 K": 7e+20, "900 K": 8e+20}, "seebeck_coefficient_at_that_power_factor_microvolt_per_K": {"300 K": -41, "600 K": -82, "900 K": -107}, "with_a_coefficient_of_at_least_100_microvolt_per_K": {"highest_power_factor_over_relaxation_time_1e10_W_per_m_K2_s": {"300 K": 2.0, "600 K": 6.5}, "doping_at_that_power_factor_per_cm3": {"300 K": 3e+19, "600 K": 1e+20}, "seebeck_coefficient_at_that_power_factor_microvolt_per_K": {"300 K": -101, "600 K": -112}}, "gap_of_these_bands_eV": 0.39}, "ground_state": {"method": "r²SCAN+rVV10", "program": "dft", "energy_above_hull_meV_per_atom": 41, "magnetic_order": "none"}, "notes_on_the_results": {"notes": ["The bands are r²SCAN's, corrected by a fit to HSE06's own levels at 34 k-points. Near the edges the fit misses a point that is left out of it by about 4 meV, on average.", "The bands have a gap of 0.39 eV, against a gap of 0.25 eV in r²SCAN with spin–orbit coupling. HSE06 was made self-consistent on a thin k-mesh, which can widen a narrow gap by about 0.05 eV.", "The sums count the calculated bands' states within 1.2 eV of the band edges, with BoltzTraP2's limit on the Fermi function's argument (fd._FD_XMAX) set to 60. For the second set, our script finds the mean squared velocity at each energy in bins of 0.005 meV, on up to eight randomly shifted k-meshes.", "BoltzTraP2 interpolated the bands from 1,461 k-points that symmetry leaves distinct, and misses further points near the edges by about 1 meV. The crystal's lattice planes lie up to 16.3 Å apart, so each k-point near a band edge was put on a line of 16 across the zone, at right angles to those planes. As a check, the sums were repeated with lines of half as many, and with a Fourier series that is smoother from one line to the next, each time with other random shifts. That changes the given tables of Seebeck coefficients and conductivities by 1% or less, with a coefficient's size taken as at least 86 μV/K and at most 500.", "The undoped crystal's own electrons and holes change the coefficient by 10 μV/K or more up to 10¹⁸ per cm³ at 600 K and up to 10¹⁹ at 900 K, and the second set's often at heavier doping and lower temperature too. Those values, of which some even have their sign reversed, hang on the gap, and on giving electrons and holes the same relaxation time.", "The undoped values hang on the gap, and the coefficient above all on the assumption that electrons and holes have the same relaxation time. At 300, 600 and 900 K the two sets disagree even in its sign, so the bands alone don't settle it. At 300 K they hold only for a perfect crystal, since a real one's defects can outnumber so few carriers.", "A null Seebeck coefficient at one doping is where the Fermi level would lie over 0.5 eV beyond the gap, which wasn't calculated.", "The highest power factor is sought among the dopings of 10¹⁷ to 10²¹ per cm³ that give the coefficient the carriers' own sign, and leave the Fermi level within 0.5 eV of the gap. At 300, 600 and 900 K it is still rising at one of those limits. At 300 and 600 K its coefficient is under 100 μV/K in size, so the carriers' own conduction of heat would leave a poor thermoelectric."]}, "run_times": {"this_property": ["r²SCAN single point, 2 runs (9 atoms): 10 s (72 k-points) and 11 s (225 k-points) on 4 vCPUs (AMD EPYC).", "r²SCAN single point with band energies (9 atoms, 144 k-points, bands at 95 k-points): 12 s on 16 vCPUs (AMD EPYC).", "r²SCAN single point with band energies, 2 runs (9 atoms, 144 k-points): 12 s (bands at 20 k-points) and 13 s (bands at 15 k-points) on 4 vCPUs (AMD EPYC).", "r²SCAN+SOC single point with band energies, 19 runs (9 atoms, 98 k-points): from 11 s (bands at 3 k-points) to 80 s (bands at 100 k-points) on 16 vCPUs, summing to 14 min.", "Gaussian-process model of a hybrid's correction to the bands, 3 runs: 1 s each on 4 vCPUs (AMD EPYC), summing to 3 s.", "HSE06+SOC single point with band energies, 2 runs (9 atoms, 16 k-points, light settings): 1.9 min (bands at 12 k-points) and 2.7 min (bands at 18 k-points) on 16 vCPUs (AMD EPYC).", "BoltzTraP2, band interpolation and Boltzmann transport, 3 runs (9 atoms, 7 bands): from 41 s (737 irreducible k-points) to 68 s (1,461 irreducible k-points) on 4 vCPUs (AMD EPYC), summing to 2.7 min.", "Together these used 5.3 vCPU-hours."]}}